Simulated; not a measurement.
{"formula": "Rb2AgMgCl5", "space_group": "Cmc2_1", "property": "orbital make-up of the electronic states", "method": {"name": "r²SCAN+rVV10, with Löwdin's projections of the states", "program": "our DFT code", "known_error": "In our tests on 61 crystals, our DFT code and VASP agreed within 0.05 eV on a centre and 1 point on a share nine times in ten, but another choice of orbitals often changes a share by 10 to 60% of itself, and typically moves a centre by 0.1 eV, or by 0.3 for an early metal's d and 0.7 for a metal's p."}, "notes": ["Our DFT code projects the states on free atoms' orbitals, made orthogonal by Löwdin's method, and our own script averages over energy, so counts and shares are approximate.", "A shell's centre is the mean energy of the middle 80% of its filled states, over all its element's atoms, and its marks are the means around their 10% and 90% points. Its count includes its share of the bonds, so a formally empty shell has one too.", "Energies are from the valence-band top, and states are counted down to −12 eV, or −17 for Rb 4p and Cl 3p. A shell may have gaps between its marks, so its centre is a mean and needn't be a level. Weight in a distant band can pull a mark far out, and the centre too.", "The shares of the highest filled and the lowest empty state are means over any states that are degenerate with them. Those within 0.3 eV can differ, since a flatter band nearby can outweigh that state.", "These states are calculated without spin–orbit coupling, which would split Rb 4p.", "The remaining notes are on the crystal's structure and ground state.", "r²SCAN+rVV10 puts Cu's and Ag's filled d levels too high, so such a compound's gap is typically 1 to 2 eV too narrow, and can close."], "caution": "Some of these results are doubtful; see the notes after them.", "structure": {"cell": {"a": 3.959, "b": 18.563, "c": 13.149}, "sites": [["Rb", "4a", 0, 0.1125, 0], ["Rb", "4a", 0, 0.1372, 0.3826], ["Ag", "4a", 0, 0.4592, 0.2437], ["Mg", "4a", 0, 0.2098, 0.6718], ["Cl", "4a", 0, 0.0769, 0.633], ["Cl", "4a", 0, 0.2822, 0.0461], ["Cl", "4a", 0, 0.3065, 0.3018], ["Cl", "4a", 0, 0.3408, 0.6887], ["Cl", "4a", 0, 0.4934, 0.9157]], "relaxed_in": "r²SCAN+rVV10", "starting_structure": "a calculated one from the Alexandria database"}, "values": {"filled_shells": {"Rb 4p": {"electrons_per_atom": 6.0, "centre_eV": -9.57, "lower_mark_eV": -9.8, "upper_mark_eV": -9.4}, "Ag 4d": {"electrons_per_atom": 9.9, "centre_eV": -1.9, "lower_mark_eV": -3.6, "upper_mark_eV": -0.6}, "Cl 3p": {"electrons_per_atom": 5.7, "centre_eV": -2.48, "lower_mark_eV": -3.9, "upper_mark_eV": -1.1}}, "shares_within_0.3_eV_of_the_valence_band_top_percent": {"Cl 3p": 49, "Ag 4d": 48, "the rest": 2}, "shares_within_0.3_eV_of_the_conduction_band_bottom_percent": {"Cl 3p": 9, "Ag 4d": 1, "the rest": 89}, "shares_of_the_highest_filled_state_percent": {"Cl 3p": 55, "Ag 4d": 45, "the rest": 1}, "shares_of_the_lowest_empty_state_percent": {"Cl 3p": 7, "Ag 4d": 1, "the rest": 92}}, "ground_state": {"method": "r²SCAN+rVV10", "program": "our DFT code", "energy_above_hull_meV_per_atom": 47, "magnetic_order": "none"}, "notes_on_the_results": {"notes": ["The highest energy at which Rb 4p holds most of the states is −9.23 eV, and the next band begins 4.75 eV above that.", "The rest of the states lies in shells that aren't named, such as most elements' outer s, or in no orbital, as between the atoms. At the conduction-band bottom it is so large that the named shells are a poor description. Most metals' empty p shells aren't projected on, so their neighbours' counts and shares take in part of that weight."]}, "run_times": {"this_property": ["Our DFT code, r²SCAN+rVV10 single point with density of states (18 atoms, 147 k-points, 980-point k-mesh for the density of states): 3.1 min on 16 vCPUs (Intel Xeon)."]}}